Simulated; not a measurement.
{"formula": "SrGa2O4", "space_group": "P2_1/c", "property": "point defect", "of": {"defect": "O vacancy", "site": ["O", "4e", 0.2261, 0.7495, 0.2926]}, "method": {"name": "r²SCAN supercell at one k-point, searched from several starting structures in PBEsol, corrected for its size, and set against HSE06's band edges", "program": "VASP 6.6.1, with our DFT code for the band edges and the permittivity, and pydefect 0.10.1 for the correction", "known_error": "Seven anion vacancies' levels were 0.6 eV from measured ones on average; formation energies were 0.5 eV off for Schottky and Frenkel pairs, nearly all in halides, and a like calculation of neutral oxygen vacancies was 0.8 eV off."}, "notes": ["The remaining notes are on the crystal's structure and ground state.", "The gap in r²SCAN is typically 20 to 30% too narrow, by our tests."], "caution": "Some of these results are doubtful; see the notes after them.", "values": {"host_band_gap_eV": 4.93, "stable_charges": [2, 0], "further_charges_may_be_stable": true, "transition_levels": [{"charges": "+2/0", "above_valence_band_eV": 2.71, "below_conduction_band_eV": 2.22}], "formation_energy_with_fermi_level_at_valence_band_top_eV": {"+2": -4.67, "+1": -1.39, "0": 0.76}, "formation_energy_with_fermi_level_in_mid_gap_eV": 0.27, "growth_for_these_energies": {"favours_the_defect": "most", "chemical_potentials_from_elements_at_0_K_eV": {"O": -3.63}, "in_equilibrium_with": ["elemental Ga", "solid Sr₃Ga₄O₉ from the Materials Project"]}, "opposite_growth": {"chemical_potentials_from_elements_at_0_K_eV": {"O": -1.1}, "in_equilibrium_with": ["O₂ gas at 1000 K and 1 bar"], "adds_to_formation_energy_eV": 2.53}}, "structure": {"cell": {"a": 8.387, "b": 8.99, "c": 10.687, "beta": 93.98}, "sites": [["Sr", "4e", 0.0041, 0.2119, 0.3692], ["Sr", "4e", 0.4639, 0.7374, 0.151], ["Ga", "4e", 0.1777, 0.0559, 0.1402], ["Ga", "4e", 0.2201, 0.5645, 0.3697], ["Ga", "4e", 0.2945, 0.1078, 0.6206], ["Ga", "4e", 0.3043, 0.5948, 0.8901], ["O", "4e", 0.0212, 0.0114, 0.8203], ["O", "4e", 0.1524, 0.2439, 0.076], ["O", "4e", 0.2173, 0.5647, 0.0419], ["O", "4e", 0.2261, 0.7495, 0.2926], ["O", "4e", 0.2594, 0.5859, 0.5395], ["O", "4e", 0.2829, 0.0792, 0.2983], ["O", "4e", 0.3516, 0.0585, 0.7859], ["O", "4e", 0.4903, 0.161, 0.5669]], "relaxed_in": "r²SCAN", "starting_structure": "a calculated one from the Materials Project"}, "ground_state": {"method": "r²SCAN", "program": "our DFT code", "energy_above_hull_meV_per_atom": 0, "magnetic_order": "none"}, "notes_on_the_results": {"notes": ["Charges from +2 to 0 were calculated, in a supercell of 112 atoms whose images lie 12.3 Å apart. There, at one mean-value k-point, away from Γ, VASP relaxed ten defect structures with PBEsol, and then, with r²SCAN, the best at each charge that the defect held. A relaxation stops, often at its first step in the second functional, once it is predicted to gain under 4 meV more in the first or 8 meV in the second, and that gain is counted. One that runs out of steps may have up to 50 meV left. The size correction (after Kumagai and Oba) uses a static permittivity of 8.4 to 11.0 by axis. Of three sites it is on the one that is lowest at a charge of +2, by 0.62 and 0.92 eV in PBEsol. Its other charges were started only there, and on another site its levels may differ. Of the eight sites that O has, only three were calculated.", "Aligned by the mean electrostatic potential, HSE06's valence-band top lies 0.77 eV below r²SCAN's, and its conduction-band bottom 0.33 eV above r²SCAN's, whose gap is 3.83 eV with the supercell's settings. Unless it is said below, a deep level stays put while those edges move, so its depth changes by that edge's shift.", "The level (+2/0) takes more than one electron at once (negative U), and there the charge +1 lies 0.56 eV higher.", "At a charge of +2, its 2 nearest Ga (at first 1.85 Å away) move about 0.8 Å outwards. At a charge of 0, its 2 nearest Ga (at first 1.85 Å away) move about 0.3 Å inwards.", "No run was made at a negative charge, since the search stops where PBEsol shows no level of the defect's own for more electrons, so such a state isn't ruled out.", "O₂ is taken as no richer than at 1000 K and 1 bar, and all else is at 0 K. With the Fermi level less than 2.33 eV above the valence-band top its energy is below zero, so it would form until it had pushed the Fermi level back.", "HSE06 often makes so wide a gap too narrow, by a few tenths of an eV or, in the widest, by over 2 eV, so levels may lie further from one edge or both than is given, and one just inside the true gap may be missed. The edges' error also passes into the formation energies of charged states, and of those with a shallow or localised carrier."]}, "run_times": {"this_property": ["Our DFT code, r²SCAN single point (56 atoms, 12 k-points): 14 s on 16 vCPUs (AMD EPYC).", "Our DFT code, HSE06 single point (56 atoms, 8 k-points): 3.0 min on 32 vCPUs (AMD EPYC).", "Our DFT code, r²SCAN single point with band energies (56 atoms, 30 k-points, bands at 4 k-points): 21 s on 16 vCPUs (AMD EPYC).", "Our DFT code, r²SCAN DFPT Γ-point phonons, permittivity and Born charges with their ground state (56 atoms, 12 k-points, further k-points of its own for the field's response): 7.0 min on 16 vCPUs (AMD EPYC).", "pydefect, finite-size charge corrections, 8 runs: 2 to 3 s each on 4 vCPUs (Intel Xeon), summing to 18 s.", "Its runs, timed or not, include those on the perfect crystal, and any on an element, but not those behind its hull of competing phases."]}}